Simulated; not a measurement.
{"formula": "BaRhAs", "space_group": "P2_13", "property": "electric field gradients and quadrupole couplings", "method": {"name": "r²SCAN+rVV10", "program": "dft", "known_error": "In our tests on 74 crystals, 83 quadrupole couplings of various elements lay typically 10% from the measured ones, and within 25% four times in five, though small ones can be far off."}, "notes": ["The gradients are for atoms at rest. Vzz is the tensor's principal value of largest size. A coupling is the size of eQVzz/h, for the isotope's tabulated quadrupole moment Q (Stone, IAEA, INDC(NDS)-0833, 2021)."], "caution": "Some of these results are doubtful; see the notes after them.", "structure": {"cell": {"a": 6.658}, "sites": [["Ba", "4a", 0.1151, 0.1151, 0.1151], ["Rh", "4a", 0.8437, 0.8437, 0.8437], ["As", "4a", 0.4078, 0.4078, 0.4078]], "relaxed_in": "r²SCAN+rVV10", "starting_structure": "a calculated one, made by putting other elements into a structure from the Materials Project or the Crystallography Open Database and relaxing it with the learned potential PET-OMat"}, "values": {"sites": {"Ba": {"Vzz_1e21_V_per_m2": -4.73, "asymmetry": 0.0, "isotope": "137Ba", "quadrupole_coupling_size_MHz": 27.0, "highest_NQR_line_MHz": 13.5}, "Rh": {"Vzz_1e21_V_per_m2": 5.54, "asymmetry": 0.0}, "As": {"Vzz_1e21_V_per_m2": 6.36, "asymmetry": 0.0, "Vzz_axis": "along ⟨111⟩", "isotope": "75As", "quadrupole_coupling_size_MHz": 47.8, "highest_NQR_line_MHz": 23.9}}}, "ground_state": {"method": "r²SCAN+rVV10", "program": "dft", "energy_above_hull_meV_per_atom": 0, "magnetic_order": "none"}, "notes_on_the_results": {"notes": ["Among the atoms of As, Vzz lies along 4 different directions.", "By Löwdin's projections, As's p orbital along the axis of Vzz holds 1.19 electrons, and the two across it 1.20 each on average. These counts move charge from anions to cations, so they compare only between sites with like neighbours, and to about 0.03 electron. In our tests an imbalance of under 0.2 electron followed the gradient poorly.", "At Ba and Rh, a coarser mesh of k-points may change the gradient by up to a quarter, or by 0.04 × 10²¹ V/m² where it is small."]}, "run_times": {"this_property": ["r²SCAN+rVV10 single point with electric field gradients, 2 runs (12 atoms): 16 s (686 k-points) and 16 s (432 k-points) on 16 vCPUs (AMD EPYC).", "r²SCAN+rVV10 single point (12 atoms, 432 k-points): 18 s on 16 vCPUs (AMD EPYC).", "Together these used 13 vCPU-minutes."]}}